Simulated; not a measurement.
{"formula": "AgScP2Se6", "space_group": "P-31c", "property": "point defect", "of": {"defect": "Se vacancy"}, "method": {"name": "DD-RSH-CAM supercell at one k-point, with the atoms held where r²SCAN+rVV10 left them after a search in PBEsol, and corrected for its size", "program": "VASP 6.6.1, with our DFT code for the band gap and the permittivities, and pydefect 0.10.1 for the correction", "known_error": "Seven anion vacancies' levels were 0.2 eV from measured ones on average."}, "notes": ["Charges from +2 to −2 were calculated, in a supercell of 60 atoms whose images lie 11.2 Å apart. There, at one mean-value k-point, away from Γ, VASP relaxed 14 defect structures with PBEsol, and then, with r²SCAN+rVV10, the best at each charge that the defect held. A relaxation stops, often at its first step in the second functional, once it is predicted to gain under 4 meV more in the first or 8 meV in the second, and that gain is counted. One that runs out of steps may have up to 50 meV left. The size correction (after Kumagai and Oba) uses a static permittivity of 6.2 to 14.7 by axis.", "The remaining notes are on the crystal's structure and ground state.", "r²SCAN+rVV10 puts Cu's and Ag's filled d levels too high, so such a compound's gap is typically 0.6 to 1.1 eV too narrow, and can close."], "caution": "Some of these results are doubtful; see the notes after them.", "structure": {"cell": {"a": 6.465, "c": 13.42}, "sites": [["Ag", "2c", "1/3", "2/3", 0.25], ["Sc", "2a", 0, 0, 0.25], ["P", "4f", "1/3", "2/3", 0.6668], ["Se", "12i", 0.0212, 0.3308, 0.6194]], "relaxed_in": "r²SCAN+rVV10", "starting_structure": "a calculated one from the Materials Project"}, "values": {"host_band_gap_eV": 2.73, "stable_charges": null, "transition_levels": [{"charges": "0/-2", "above_valence_band_eV": null, "below_conduction_band_eV": null}]}, "ground_state": {"method": "r²SCAN+rVV10", "program": "our DFT code", "energy_above_hull_meV_per_atom": 0, "magnetic_order": "none"}, "notes_on_the_results": {"notes": ["VASP then ran DD-RSH-CAM on three of the defect's structures and on the perfect cell, with the atoms held. Those are the states that were stable in r²SCAN or might become so, and the hybrid hasn't tested any other charge. The valence-band top is the perfect cell's highest level, moved by r²SCAN's step from its k-point to the true top, and the gap of 2.7 eV is DD-RSH-CAM's by our DFT code. DD-RSH-CAM's share of exact exchange falls from 100% at short range to 13% at long range, which is the inverse of the crystal's electronic permittivity, and is half way between at 0.4 Å.", "The study in r²SCAN has these doubts. At a charge of −2, but for the move of the conduction-band bottom to HSE06's, electrons are bound hardly more deeply than in the perfect crystal, if at all, and may lie on the host. So that charge isn't counted. Whether a charge more negative than 0 is stable isn't known, since that turns on an energy that this method can't give. The hybrid ran only on its structures, so a level beside a charge of −2 isn't settled here either.", "As the Fermi level rises through the gap, the defect's charge seems to go from 0 to −2. (0/−2) isn't settled, and came out 2.34 eV above the valence-band top and 0.39 eV below the conduction-band bottom. It takes more than one electron at once (negative U), and there the charge −1 lies 0.22 eV higher. No positive state was found to be stable in the gap.", "Counting from the valence-band top, the study from r²SCAN+rVV10's energies, in HSE06's gap of 2.4 eV, has (0/−2) at 1.93 eV. That puts (0/−2) 0.46 eV below HSE06's conduction-band bottom. Not all of that study's levels are settled.", "At a charge of 0, its nearest P (at first 2.19 Å away) moves about 0.35 Å inwards. At a charge of −2, its nearest P (at first 2.19 Å away) moves about 0.25 Å inwards."]}, "run_times": {"this_property": ["Our DFT code, r²SCAN DFPT permittivity and Born charges with their ground state (20 atoms, 48 k-points, further k-points of its own for the field's response): 80 s on 16 vCPUs (AMD EPYC).", "Our DFT code, RPA@r²SCAN dielectric matrix at one q-point with its ground state (20 atoms, 4 k-points, 2,026 empty bands, 150 eV screening cutoff): 95 s on 16 vCPUs (AMD EPYC).", "Our DFT code, DD-RSH-CAM single point (20 atoms, 32 k-points): 2.4 min on 16 vCPUs (AMD EPYC).", "Our DFT code, DD-RSH-CAM's screened stand-in single point with band energies (20 atoms, 32 k-points, bands at 3 k-points): 3.6 min on 16 vCPUs (AMD EPYC).", "Our DFT code, r²SCAN single point, 2 runs (20 atoms): 22 s (32 k-points) and 36 s (108 k-points) on 4 vCPUs (AMD EPYC).", "Our DFT code, r²SCAN single point with band energies, 3 runs (20 atoms, 32 k-points): from 12 s (bands at 40 k-points) to 18 s (bands at 45 k-points) on 16 vCPUs (AMD EPYC), summing to 43 s.", "Our DFT code, r²SCAN single point with band energies (20 atoms, 48 k-points, bands at 4 k-points): 37 s on 4 vCPUs (AMD EPYC).", "Our DFT code, HSE06 single point with band energies (20 atoms, 32 k-points, bands at 3 k-points): 3.2 min on 16 vCPUs (AMD EPYC).", "Our DFT code, r²SCAN DFPT Γ-point phonons, permittivity and Born charges with their ground state (20 atoms, 48 k-points, further k-points of its own for the field's response): 2.1 min on 16 vCPUs (AMD EPYC).", "pydefect, finite-size charge corrections, 16 runs: 2 to 3 s each on 4 vCPUs, summing to 37 s.", "Its runs, timed or not, include those on the perfect crystal, and the semilocal search for the defect's structures."]}}